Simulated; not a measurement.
{"fragment": "CHCHCC", "formula": "C4H2", "face": "Mo(321)", "about": "Part of a network of reactions for the thermal atomic layer deposition of Mo on itself. The slab was cut from the crystal at rev-vdW-DF2's lattice (a = 3.149 Å), and is 8.2 Å thick, with its lowest 45% of atoms held. It has narrow (110) terraces, between close-packed steps. In rev-vdW-DF2's tests of this slab with Cl, CO and an adatom, a finer k-mesh than the energies' moved an energy of adsorption by up to 0.02 eV (0.9%), a wider cell (where the site was the same) by 0.010 eV (0.5%), and more held layers by 0.007 eV (0.4%), where the percentages are of those energies' mean size.", "method": "Plane-wave PAW DFT. rev-vdW-DF2 made the structures and vibrations, from starts that learned potentials proposed, and r²SCAN+rVV10, optB88-vdW and RPBE are single points on those structures. optB88-vdW is close kin to rev-vdW-DF2, so their agreement shows little, and RPBE has no dispersion, so it binds large fragments too weakly. A star marks what is adsorbed. Each fragment is alone in its cell on a clean face, where a film that grows is crowded and rough. Energies are electronic, with no zero-point energy unless they say so. The slab is Mo66, with its lowest 30 atoms held, in a cell of 1.11 nm² by 25 Å, with a dipole correction. Its k-mesh is 2×2 shifted for structures and 3×3 for energies, which are extrapolated from a Gaussian smearing of 0.2 eV. Each energy had a search for lower electronic states. rev-vdW-DF2's also tested for a magnet, and the other methods have spin only where it found one. Free molecules and solids were relaxed in rev-vdW-DF2 too, in cells and meshes of their own, and each method has one cutoff for them and the slab. Atoms count as bonded within 1.22 times the sum of their covalent radii plus 0.1 Å, and hollows of different stacking aren't told apart. Wavenumbers are with the slab held still, so by the reduced mass the stretch of a bond to one of its atoms is too low, by up to about half where that atom is much the lighter.", "search": "The learned potential PET-MAD relaxed 112 starts, which were made by docking it at random sites. It then tried 64 changes to the lowest. Another learned potential relaxed 144 more starts. DFT relaxed 5 of the proposed structures.", "known_errors": ["Against 9 binding energies of H, O and small molecules on Ru, Rh and Ir, derived from measurements, the mean absolute error was 0.33 eV (29% of the mean size) in rev-vdW-DF2, 0.49 (43%) in r²SCAN+rVV10, 0.33 (29%) in optB88-vdW and 0.29 (25%) in RPBE. In rev-vdW-DF2, all of them were too strong. RPBE's error is mostly that of NH₃ and two alkanes, which it binds too weakly or not at all. In rev-vdW-DF2, 7 differences between them of over 0.2 eV (0.61 on average) were 25% off, and 100% had the right sign. So rev-vdW-DF2 missed our pass mark (0.2 eV and 25%, with differences under 50% off and 85% right in sign). Trends between faces are barely tested. No measured case had a halogen, a precursor or a large ligand, or was on Mo or a compound.", "A random 75 early fragments were searched again, about three times as hard and from another seed. In rev-vdW-DF2 that found a state over 0.1 eV lower (3% of a mean formation energy) in 6 of them, by at most 0.8 eV. The larger ones among them had had about 50 to 65 starts on PET-MAD, where later ones have 112."], "first_starts_that_became_something_else_on_PET-MAD": {"CHCCC* + H*": 1, "CCHCHC*": 1, "CCHCC* + H*": 1}, "formation_energy_eV": {"reaction": "4 CH4(g) → CHCHCC* + 7 H2(g)", "rev-vdW-DF2": 2.91, "r²SCAN+rVV10": 3.3, "optB88-vdW": 3.07, "RPBE": 4.32, "range": "1.41 eV, 41% of their mean size (0.39 eV without RPBE)", "signs": "agree"}, "in_rev-vdW-DF2": {"bonded": "C to 3 Mo (×3); C to 2 Mo", "bonds_to_the_slab_Å": {"C1–Mo(s)": [2.08, 2.17, 2.26], "C2–Mo(s)": [2.17, 2.31, 2.33], "C3–Mo(s)": [2.31, 2.36], "C5–Mo(s)": [2.16, 2.21, 2.48]}, "own_bonds_Å": {"C1–C2": 1.42, "C2–C3": 1.44, "C3–H4": 1.1, "C3–C5": 1.48, "C5–H6": 1.1}, "bader_charge_e": -1.99, "bader_charges_e": {"C1": -0.75, "C2": -0.54, "C3": -0.2, "H4": 0.07, "C5": -0.63, "H6": 0.06}, "work_function_eV": {"clean": 4.45, "with_it": 4.28}, "d_band_centre_of_the_bonded_atoms_when_clean_eV": -0.19, "largest_move_of_a_slab_atom_Å": 0.3, "wavenumbers_cm-1": "168 238 338 351 379 409 416 533 645 751 844 856 1014 1044 1204 1335 3011 3032", "poses_and_their_eV_above_it_on_the_structures_mesh": [["C to 3 Mo (×3); C to 2 Mo", 0.0], ["C to 3 Mo; C to 4 Mo; C to 1 Mo; C to 2 Mo", 0.2], ["C to 4 Mo; C to 3 Mo (×2); C to 1 Mo", 0.3], ["C to 4 Mo; C to 3 Mo (×3)", 0.45]], "structure_Å": "C1 0.00 0.00 0.36; C2 -1.02 -0.94 0.65; C3 -1.69 -1.70 1.67; H4 -1.41 -1.54 2.72; C5 -2.73 -2.69 1.32; H6 -3.16 -3.24 2.17; Mo(s) -1.09 -0.44 -1.47; Mo(s) -0.12 2.02 -0.65; Mo(s) 1.82 0.11 -0.64; Mo(s) -3.28 -1.01 0.09; Mo(s) -1.01 -3.16 0.01; Mo(s) -4.00 -3.54 -0.63"}, "run_times": ["a search for a fragment's poses with the learned potential PET-MAD (72 atoms): 294 s on 16 vCPUs (AMD EPYC).", "relaxations with a learned potential, and not DFT (72 atoms): 25 s on one shared H100.", "rev-vdW-DF2 relaxation of a slab, 6 runs (66 to 72 atoms): 29 to 279 s each on 16 vCPUs (AMD EPYC, Intel Xeon).", "rev-vdW-DF2 single point on a slab, with a search for lower electronic states, 3 runs (66 to 72 atoms): 16 to 362 s each on 16 vCPUs (AMD EPYC).", "r²SCAN+rVV10 single point on a slab, with a search for lower electronic states, 2 runs (66 to 72 atoms): 117 to 486 s each on 16 vCPUs (AMD EPYC, Intel Xeon).", "optB88-vdW single point on a slab, with a search for lower electronic states, 2 runs (66 to 72 atoms): 36 to 237 s each on 16 vCPUs (AMD EPYC, Intel Xeon).", "RPBE single point on a slab, with a search for lower electronic states, 2 runs (66 to 72 atoms): 34 to 75 s each on 16 vCPUs (AMD EPYC, Intel Xeon).", "rev-vdW-DF2 force constants of an adsorbate by finite differences in the DFT code (72 atoms): 589 s on 16 vCPUs (AMD EPYC)."]}